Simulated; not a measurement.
{"formula": "AcAgTeSe", "space_group": "R-3m", "property": "relaxed structure and formation energy", "method": {"name": "r²SCAN+rVV10", "program": "dft", "known_error": "On compounds with a large volume per atom in our tests, it missed measured formation enthalpies by 0.06 eV per atom and volumes by 1.7% on average."}, "notes": ["A learned potential took the relaxation's first steps, and DFT finished it. No distortion of lower symmetry was looked for, except any that an order of spins or orbitals brings, so the crystal may be unstable against one.", "The values with spin–orbit coupling rest on a further run, with no atom moved. All the others leave it out.", "The hull is built from a list of measured and predicted phases of these elements, in the same method. Most of those were relaxed by a learned potential and then loosely by DFT, which in a few left the potential's cell as it was.", "In our tests the cohesive energies of 22 transition metals missed by 0.4 eV per atom on average, and a compound carries its elements' errors in proportion.", "The formation energy is relative to fcc Ag, fcc Ac, trigonal Te and trigonal Se.", "Our list of phases has no other structure of this formula, so none was compared.", "Actinium has no stable isotope, so this crystal is radioactive.", "r²SCAN+rVV10 puts Cu's and Ag's filled d levels too high, so such a compound's gap is typically 0.6 to 1.1 eV too narrow, and can close.", "With spin–orbit coupling a gap in r²SCAN+rVV10 is usually too narrow, so it needn't be nearer the real one than the gap without."], "values": {"formation_energy_eV_per_atom": -1.376, "energy_above_hull_meV_per_atom": 59, "cohesive_energy_eV_per_atom": 4.43, "band_gap_eV": 1.5, "gap_is_direct": false, "least_direct_gap_eV": 1.55, "density_g_per_cm3": 7.21, "volume_Å3_per_atom": 31.16, "magnetic_order": "none", "formation_energy_with_spin_orbit_eV_per_atom": -1.368, "band_gap_with_spin_orbit_eV": 1.32, "least_direct_gap_with_spin_orbit_eV": 1.34, "dimensions_of_bonding": 3, "is_polar": false, "nearest_neighbours_Å": {"Ag–Te": 2.91, "Ac–Se": 3.0}, "neighbours": {"Ag": "4 Te (1 at 2.91 and 3 at 2.92 Å) and 3 Ag at 3.58 Å [AgTe₄ tetrahedron, angles 104 to 114°]", "Ac": "4 Se (3 at 3.00 and 1 at 3.18 Å) and 3 Te at 3.52 Å", "Te": "4 Ag (1 at 2.91 and 3 at 2.92 Å) and 3 Ac at 3.52 Å", "Se": "4 Ac (3 at 3.00 and 1 at 3.18 Å)"}, "shortest_distances_of_other_pairs_Å": {"Ag–Ac": 3.99}, "lowest_mixture_of_other_formulas": [{"formula": "Ac2Se3", "space_group": "Pnma", "share_of_atoms": 0.417, "formation_energy_eV_per_atom": -2.384, "structure_is_by_analogy": true}, {"formula": "AcTe2", "space_group": "P4bm", "share_of_atoms": 0.25, "formation_energy_eV_per_atom": -1.687, "structure_is_by_analogy": true}, {"formula": "Ag2Te", "space_group": "P2_1/c", "share_of_atoms": 0.25, "formation_energy_eV_per_atom": -0.081, "structure_is_from": "the Materials Project"}, {"formula": "Ag", "share_of_atoms": 0.083}], "energy_above_that_mixture_meV_per_atom": 59}, "structure": {"cell": {"a": 4.899, "c": 35.974}, "sites": [["Ag", "6c", 0, 0, 0.1972], ["Ac", "6c", 0, 0, 0.3913], ["Te", "6c", 0, 0, 0.1163], ["Se", "6c", 0, 0, 0.3028]], "relaxed_in": "r²SCAN+rVV10", "before_relaxation": {"source": "a calculated one from the Alexandria database", "space_group": "R-3m", "cell": {"a": 4.939, "c": 36.238}, "sites": [["Ag", "6c", 0, 0, 0.1981], ["Ac", "6c", 0, 0, 0.3909], ["Te", "6c", 0, 0, 0.1161], ["Se", "6c", 0, 0, 0.3029]]}}, "notes_on_the_results": {"notes": ["Through its 4 Te, Ag shares edges with 3 Ag and 3 Ac, and corners with 6 Ag (Ag–Te–Ag 114°) and 6 Ac. Through its 3 Te and 4 Se, Ac shares edges with 3 Ag and 9 Ac, and corners with 6 Ag.", "No moments survive from a start with parallel spins.", "The band gap is indirect, from a point near k = (0.08, 0, 1) to the zone-boundary point k = (0, 0, 1.5). At their nearest, the two edges' k-points lie 0.14 Å⁻¹ apart. The least direct gap lies at the zone-boundary point k = (0, 0, 1.5). Here k is in the reciprocal axes of the conventional cell."]}, "run_times": {"relaxation_and_ground_state": ["The learned potential PET-MAD, first guess at the structure, which DFT may not use (8 atoms): 16 s on 4 vCPUs (AMD EPYC).", "r²SCAN+rVV10 single point, 3 runs (8 atoms): from 17 s (32 k-points) to 42 s (49 k-points, spin-polarised) on 4 vCPUs, summing to 95 s.", "r²SCAN+rVV10 relaxation (8 atoms, 49 k-points, 8 steps): 2.1 min on 4 vCPUs (AMD EPYC).", "r²SCAN+rVV10 single point with band energies, 2 runs (8 atoms, 49 k-points): 27 s (bands at 20 k-points) and 45 s (bands at 57 k-points) on 4 vCPUs (Intel Xeon).", "r²SCAN+rVV10+SOC single point with band energies, 2 runs (8 atoms, 32 k-points): 39 s (bands at 9 k-points) and 2.5 min (with a search for the band edges over many further k-points) on 16 vCPUs (Intel Xeon).", "Together these used 72 vCPU-minutes."]}}